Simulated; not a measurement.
{"formula": "Rb3VCl6", "space_group": "C2/c", "property": "electric field gradients and quadrupole couplings", "method": {"name": "r²SCAN+U+rVV10 (U = 1 eV on V)", "program": "dft", "known_error": "In our tests on 74 crystals, none a known magnet or with a U, 83 quadrupole couplings lay typically 10% from the measured ones, but small ones can be far off, and in four salts with nearly degenerate d orbitals Fe's Mössbauer splittings were mostly 1.6 to 3 times too large."}, "notes": ["The gradients are for atoms at rest. Vzz is the tensor's principal value of largest size. A coupling is the size of eQVzz/h, for the isotope's tabulated quadrupole moment Q (Stone, IAEA, INDC(NDS)-0833, 2021). A site's number counts its element's sites in the structure's order.", "The remaining notes are on the crystal's structure and ground state.", "In our tests on five chlorides and bromides, the gap in r²SCAN with a U was up to 1.5 eV too narrow.", "r²SCAN+U+rVV10 can choose the wrong magnetic order, or give one to a crystal that really has none."], "caution": "Some of these results are doubtful; see the notes after them.", "values": {"sites": {"Rb1": {"Vzz_1e21_V_per_m2": 1.73, "asymmetry": 0.47, "isotope": "87Rb", "quadrupole_coupling_size_MHz": 5.6, "highest_NQR_line_MHz": 2.9}, "Rb2": {"Vzz_1e21_V_per_m2": 2.04, "asymmetry": 0.26, "isotope": "87Rb", "quadrupole_coupling_size_MHz": 6.57, "highest_NQR_line_MHz": 3.32}, "Rb3": {"Vzz_1e21_V_per_m2": -2.25, "asymmetry": 0.9, "isotope": "87Rb", "quadrupole_coupling_size_MHz": 7.26, "highest_NQR_line_MHz": 4.09}, "V1": {"Vzz_1e21_V_per_m2": 7.51, "asymmetry": 0.3, "isotope": "51V", "quadrupole_coupling_size_MHz": 9.44, "highest_NQR_line_MHz": 2.01}, "V2": {"Vzz_1e21_V_per_m2": 6.51, "asymmetry": 0.85, "isotope": "51V", "quadrupole_coupling_size_MHz": 8.18, "highest_NQR_line_MHz": 1.62}, "Cl1": {"Vzz_1e21_V_per_m2": 8.95, "asymmetry": 0.11, "Vzz_axis": "towards a neighbouring V", "isotope": "35Cl", "quadrupole_coupling_size_MHz": 17.7, "highest_NQR_line_MHz": 8.86}, "Cl2": {"Vzz_1e21_V_per_m2": 8.73, "asymmetry": 0.16, "Vzz_axis": "towards a neighbouring V", "isotope": "35Cl", "quadrupole_coupling_size_MHz": 17.2, "highest_NQR_line_MHz": 8.66}, "Cl3": {"Vzz_1e21_V_per_m2": 8.81, "asymmetry": 0.31, "Vzz_axis": "towards a neighbouring V", "isotope": "35Cl", "quadrupole_coupling_size_MHz": 17.4, "highest_NQR_line_MHz": 8.84}, "Cl4": {"Vzz_1e21_V_per_m2": 8.42, "asymmetry": 0.17, "Vzz_axis": "towards a neighbouring V", "isotope": "35Cl", "quadrupole_coupling_size_MHz": 16.6, "highest_NQR_line_MHz": 8.36}, "Cl5": {"Vzz_1e21_V_per_m2": 8.61, "asymmetry": 0.19, "Vzz_axis": "towards a neighbouring V", "isotope": "35Cl", "quadrupole_coupling_size_MHz": 17.0, "highest_NQR_line_MHz": 8.56}, "Cl6": {"Vzz_1e21_V_per_m2": 8.05, "asymmetry": 0.18, "Vzz_axis": "towards a neighbouring V", "isotope": "35Cl", "quadrupole_coupling_size_MHz": 15.9, "highest_NQR_line_MHz": 8.0}}}, "structure": {"cell": {"a": 25.002, "b": 7.593, "c": 12.135, "beta": 99.89}, "sites": [["Rb", "8f", 0.0515, 0.2487, 0.9339], ["Rb", "8f", 0.1539, 0.3165, 0.6458], ["Rb", "8f", 0.1617, 0.1885, 0.2991], ["V", "4c", 0.25, 0.25, 0], ["V", "4e", 0, 0.2189, 0.25], ["Cl", "8f", 0.0552, 0.0118, 0.689], ["Cl", "8f", 0.0551, 0.4443, 0.1847], ["Cl", "8f", 0.0563, 0.2244, 0.4285], ["Cl", "8f", 0.1758, 0.4404, 0.9226], ["Cl", "8f", 0.1825, 0.0441, 0.035], ["Cl", "8f", 0.2499, 0.1176, 0.82]], "relaxed_in": "r²SCAN+U+rVV10 (U = 1 eV on V)", "starting_structure": "a calculated one from the Materials Cloud three-dimensional crystals database, as copied in the data set Massive Atomic Diversity"}, "ground_state": {"method": "r²SCAN+U+rVV10", "program": "dft", "energy_above_hull_meV_per_atom": 0, "magnetic_order": "ferromagnetic", "kind_of_order_is_decided_in_this_method": false}, "notes_on_the_results": {"notes": ["By Löwdin's projections, Cl1's p orbital along the axis of Vzz holds 1.78 electrons, and the two across it 1.93 each on average; Cl2's p orbital along the axis of Vzz holds 1.77 electrons, and the two across it 1.94 each on average; Cl3's p orbital along the axis of Vzz holds 1.76 electrons, and the two across it 1.93 each on average. These counts move charge from anions to cations, so they compare only between sites with like neighbours, and to about 0.03 electron. In our tests an imbalance of under 0.2 electron followed the gradient poorly.", "The gradients are those of the magnetic state, whose order, uneven filling of the orbitals or slight distortion can give a site a gradient or an asymmetry that the structure's symmetry forbids. Where it makes a site's atoms differ, the largest is given. Vzz runs from +1.62 to +1.73 at Rb1. An NQR line leaves out the hyperfine field of that order, which would split it.", "Where the asymmetry is near 1, Vzz's sign and axis say little.", "The remaining notes are on the crystal's structure and ground state.", "The magnetic order is undecided, since the lowest states are too close to rank with confidence.", "The electrons with a U may settle in several states, and this is the lowest that a search found in this cell."]}, "run_times": {"this_property": ["r²SCAN+U+rVV10 single point with electric field gradients (40 atoms, 36 k-points, spin-polarised): 3.5 min on 16 vCPUs (AMD EPYC).", "r²SCAN+U+rVV10 single point (40 atoms, 36 k-points, spin-polarised): 3.9 min on 16 vCPUs (AMD EPYC).", "Together these used 2.0 vCPU-hours."]}}